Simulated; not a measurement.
{"formula": "C10H12F6O6", "space_group": "P2_1", "property": "Bader charges", "method": {"name": "r²SCAN+rVV10, with Bader's analysis of the density", "program": "our DFT code", "known_error": "In our tests on over 100 crystals, our DFT code's and VASP's mean charges of an element differed by 0.01 e in the median, and by about 0.3 e at most, in perchlorates, where our DFT code's match a calculation with all the electrons."}, "notes": ["Sites are numbered by element in the order of the structure's list, and are given only where an element's atoms differ by 0.05 e or more.", "A Bader charge is not an oxidation state: in a salt it's usually smaller, and in an alloy it also counts how the atoms share the space.", "Our own script averages the atoms' charges, and gives any maximum of the density on a bond between two like atoms of a non-metal or metalloid to those atoms.", "The remaining notes are on the crystal's structure and ground state.", "In a crystal of molecules, the gap in r²SCAN+rVV10 was typically 35 to 45% narrower than by G₀W₀ in our tests."], "structure": {"cell": {"a": 7.149, "b": 4.797, "c": 17.784, "beta": 97}, "sites": [["C", "2a", 0.0411, 0, 0.3518], ["C", "2a", 0.0453, 0.8777, 0.2738], ["C", "2a", 0.0947, 0.4161, 0.8635], ["C", "2a", 0.1245, 0.4627, 0.7818], ["C", "2a", 0.1336, 0.1986, 0.5762], ["C", "2a", 0.1623, 0.0461, 0.069], ["C", "2a", 0.3178, 0.2624, 0.0673], ["C", "2a", 0.3302, 0.1219, 0.5586], ["C", "2a", 0.4093, 0.3378, 0.1472], ["C", "2a", 0.4617, 0.0788, 0.6325], ["H", "2a", 0.0361, 0.2264, 0.35], ["H", "2a", 0.0506, 0.2039, 0.8749], ["H", "2a", 0.0571, 0.6503, 0.2773], ["H", "2a", 0.1601, 0.9336, 0.3916], ["H", "2a", 0.1565, 0.6835, 0.7744], ["H", "2a", 0.1755, 0.9525, 0.2543], ["H", "2a", 0.2195, 0.4699, 0.9024], ["H", "2a", 0.2004, 0.7985, 0.5123], ["H", "2a", 0.2498, 0.3476, 0.7707], ["H", "2a", 0.2521, 0.453, 0.0424], ["H", "2a", 0.3892, 0.2954, 0.5291], ["H", "2a", 0.4811, 0.819, 0.9945], ["O", "2a", -0.0027, 0.0588, 0.5528], ["O", "2a", 0.0551, 0.108, 0.1218], ["O", "2a", 0.1344, 0.4225, 0.6189], ["O", "2a", 0.1449, 0.8479, 0.0267], ["O", "2a", 0.326, 0.8795, 0.5151], ["O", "2a", 0.4558, 0.158, 0.0256], ["F", "2a", 0.2995, 0.5007, 0.1846], ["F", "2a", 0.3796, 0.9213, 0.6822], ["F", "2a", 0.3798, 0.4478, 0.3807], ["F", "2a", 0.4293, 0.9788, 0.857], ["F", "2a", 0.4529, 0.1089, 0.1891], ["F", "2a", 0.4886, 0.8212, 0.3334]], "relaxed_in": "r²SCAN+rVV10", "starting_structure": "a measured one from the Crystallography Open Database"}, "values": {"mean_charges_e": {"C": 0.92, "H": 0.17, "O": -1.19, "F": -0.68}, "charges_of_unlike_sites_e": {"C1": 0.39, "C2": 0.03, "C3": 0.4, "C4": 0.04, "C5": 1.7, "C6": 1.72, "C7": 0.57, "C8": 0.6, "C9": 1.87, "C10": 1.87, "H1": 0.07, "H2": 0.07, "H3": 0.01, "H4": 0.1, "H5": 0.02, "H6": 0.05, "H7": 0.07, "H8": 0.62, "H9": 0.05, "H10": 0.15, "H11": 0.14, "H12": 0.65, "O1": -1.23, "O2": -1.15, "O3": -1.15, "O4": -1.23, "O5": -1.16, "O6": -1.19}, "mean_basin_volumes_Å3": {"C": 6.0, "H": 5.3, "O": 14.9, "F": 14.8}}, "ground_state": {"method": "r²SCAN+rVV10", "program": "our DFT code", "energy_above_hull_meV_per_atom": 236, "magnetic_order": "none"}, "notes_on_the_results": {"notes": ["The remaining notes are on the crystal's structure and ground state.", "Its volume ends 6% smaller than in the measured structure from which it began. The calculation leaves out thermal and zero-point expansion."]}, "run_times": {"this_property": ["Our DFT code, r²SCAN+rVV10 single point with Bader charges (68 atoms, 80 k-points): 3.2 min on 16 vCPUs (Intel Xeon)."]}}